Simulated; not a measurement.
{"formula": "RbCoF3", "space_group": "Pm-3m", "property": "electronic permittivity and Born charges", "method": {"name": "HSE06 perturbation theory, with the ions held, on the structure from r²SCAN+U (U = 2.3 eV on Co), in its magnetic order and averaged over that order's domains", "program": "dft", "known_error": "In our tests of HSE06 on 15 magnetic insulators, beside four in which it gave no value or didn't finish, the electronic permittivity was typically 6% from the measured one, and no crystal's mean error was much over 10%, except in two compounds of Eu, whose values were 20 and 51% too high."}, "notes": ["The indices and the reflectance, at normal incidence, hold well below the gap and above the vibrations, and the polarisability is by Clausius and Mossotti's relation.", "Tensors have x along a and y in the plane of a and b, and a Born tensor is that of the atom at its site's listed position, with a row for each direction of the field.", "The structure's stability wasn't tested in HSE06.", "The remaining notes are on the crystal's structure and ground state.", "In our tests on five chlorides and bromides, the gap in r²SCAN with a U was up to 1.5 eV too narrow. We have tested no fluoride, whose gap may be several eV too narrow.", "r²SCAN+U can choose the wrong magnetic order, or give one to a crystal that really has none."], "structure": {"cell": {"a": 4.123}, "sites": [["Rb", "1a", 0, 0, 0], ["Co", "1b", 0.5, 0.5, 0.5], ["F", "3c", 0, 0.5, 0.5]], "relaxed_in": "r²SCAN+U (U = 2.3 eV on Co)", "starting_structure": "a calculated one from the Materials Cloud three-dimensional crystals database, as copied in the data set Massive Atomic Diversity"}, "values": {"electronic_permittivity": 2.37, "refractive_index": 1.54, "principal_refractive_indices": [1.539, 1.539, 1.539], "birefringence": 0.0, "reflectance_below_the_gap": 0.045, "electronic_polarisability_Å3_per_formula_unit": 5.24, "electronic_permittivity_tensor": [[2.37, 0, 0], [0, 2.37, 0], [0, 0, 2.37]], "born_charges_e": [{"site": "Rb", "mean": 1.27}, {"site": "Co", "mean": 2.31}, {"site": "F", "mean": -1.19, "tensor": [[-1.76, 0, 0], [0, -0.91, 0], [0, 0, -0.91]]}]}, "measured": ["Measured: electronic permittivity 2.18 (infrared reflectivity fit).", "Measured: refractive index 1.504 (powder, at 589 nm, grain immersion).", "Measured: refractive index 1.511 (at 589 nm)."], "ground_state": {"method": "r²SCAN+U", "program": "dft", "energy_above_hull_meV_per_atom": 0, "magnetic_order": "antiferromagnetic"}, "run_times": {"this_property": ["HSE06 single point (10 atoms, 16 k-points, spin-polarised): 20 s on 16 vCPUs (AMD EPYC).", "HSE06 DFPT permittivity and Born charges with their ground state (10 atoms, 16 k-points, further k-points of its own for the field's response, spin-polarised): 61 s on 16 vCPUs (AMD EPYC).", "Together these used 22 vCPU-minutes."]}}